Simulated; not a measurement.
{"formula": "Rb4YAc3O8", "space_group": "R-3m", "property": "effective masses", "method": {"name": "r²SCAN without spin–orbit coupling or phonons, as the bare bands' conductivity masses, averaged over each edge's carriers at 300 K", "program": "The DFT code and BoltzTraP2 26.3.1", "known_error": "In our tests against HSE06 with spin–orbit coupling, r²SCAN's mean masses were 8% off for the electrons of 12 semiconductors and 13% off for the holes of nine, which were mostly too light."}, "notes": ["A carrier's mass is the harmonic mean over directions.", "The distance to the next band is the least at one k-point, among the states within 0.1 eV of the edge.", "Spin–orbit coupling on its heavy atoms can change the masses markedly.", "The calculated cell is nearly 4 copies of a smaller one. That folds the bands, so the next band can be the same one, brought from another wavevector.", "The remaining notes are on the crystal's structure and ground state.", "The gap in r²SCAN is typically 20 to 30% too narrow, by our tests.", "With spin–orbit coupling a gap in r²SCAN is usually too narrow, so it needn't be nearer the real one than the gap without."], "values": {"electron_mass_mₑ": 0.43, "electron_masses_by_direction_mₑ": {"in the ab plane": 0.42, "along c": 0.46}, "electron_density_of_states_mass_mₑ": 0.43, "effective_density_of_conduction_states_at_300_K_per_cm3": 7e+18, "distance_to_the_next_conduction_band_eV": 0.09, "hole_mass_mₑ": 1.5, "hole_masses_by_direction_mₑ": {"in the ab plane": 1.2, "along c": 2.9}, "hole_density_of_states_mass_mₑ": 2.5, "effective_density_of_valence_states_at_300_K_per_cm3": 9.7e+19, "distance_to_the_next_valence_band_eV": 0.0}, "structure": {"cell": {"a": 7.554, "c": 19.709}, "sites": [["Rb", "3a", 0, 0, 0], ["Rb", "9e", 0.5, 0, 0], ["Y", "3b", 0, 0, 0.5], ["Ac", "9d", 0.5, 0, 0.5], ["O", "6c", 0, 0, 0.2298], ["O", "18h", 0.1569, 0.8431, 0.5606]], "relaxed_in": "r²SCAN", "starting_structure": "a calculated one from the Alexandria database"}, "ground_state": {"method": "r²SCAN", "program": "dft", "energy_above_hull_meV_per_atom": 28, "magnetic_order": "none"}, "notes_on_the_results": {"notes": ["Two bands meet at the valence top, to within 5 meV."]}, "run_times": {"this_property": ["r²SCAN single point with band energies (16 atoms, 3×3×3 k-mesh, bands at 28 k-points): 24 s on 4 vCPUs (Intel Xeon).", "r²SCAN single point with band energies, 4 runs (16 atoms, 3×3×3 k-mesh): from 18 s (bands at 59 k-points) to 40 s (bands at 320 k-points) on 16 vCPUs, summing to 1.7 min.", "BoltzTraP2, band interpolation and Boltzmann transport (16 atoms, 10 bands, 177 irreducible k-points): 4 s on 4 vCPUs (AMD EPYC).", "Together these used 29 vCPU-minutes."]}}